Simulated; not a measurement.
{"formula": "CrUO4", "space_group": "Pbcn", "property": "relaxed structure and formation energy", "method": {"name": "r²SCAN+U (U = 1 eV on Cr and 1 eV on uranium)", "program": "dft", "known_error": "On oxides and halides of Ce and uranium in our tests, it missed measured formation enthalpies by 0.04 eV per atom on average."}, "notes": ["The values with spin–orbit coupling rest on a further run, with no atom moved and the spins started along c. All the others leave it out.", "The hull is built from a list of measured and predicted phases of these elements, in the same method. Most of those were relaxed by a learned potential and then loosely by DFT, which in a few left the potential's cell as it was.", "The energies of the metals with a U, and of O₂, F₂ and Cl₂, each have a shift that is fitted to measured formation enthalpies.", "A label such as O1 counts that element's sites, in the structure's order.", "The formation energy is relative to Cr's fitted energy, uranium's fitted energy and O₂'s fitted energy.", "The moments on uranium are the spins alone, without the orbital moment, which opposes the spin and is usually as large or larger. The real moments on uranium, and their order, may be quite different, or they may vanish.", "Uranium has no stable isotope, so this crystal is radioactive.", "The formation energy isn't corrected for spin–orbit coupling.", "In our tests on oxides, the gap in r²SCAN with a U missed measured ones by 0.5 eV on average, and was about as often too wide as too narrow.", "With spin–orbit coupling a gap in r²SCAN+U is usually too narrow, so it needn't be nearer the real one than the gap without.", "r²SCAN+U can choose the wrong magnetic order, or give one to a crystal that really has none."], "caution": "Some of these results are doubtful; see the notes after them.", "structure": {"cell": {"a": 4.874, "b": 11.837, "c": 5.095}, "sites": [["Cr", "4c", 0, 0.0633, 0.25], ["U", "4c", 0, 0.3328, 0.25], ["O", "8d", 0.2207, 0.1886, 0.0955], ["O", "8d", 0.2747, 0.4483, 0.0705]], "relaxed_in": "r²SCAN+U (U = 1 eV on Cr and 1 eV on uranium)", "before_relaxation": {"source": "a measured one from the Crystallography Open Database", "space_group": "Pbcn", "cell": {"a": 4.871, "b": 11.787, "c": 5.053}, "sites": [["Cr", "4c", 0, 0.063, 0.25], ["U", "4c", 0, 0.333, 0.25], ["O", "8d", 0.235, 0.188, 0.088], ["O", "8d", 0.243, 0.453, 0.069]]}}, "values": {"formation_energy_eV_per_atom": -3.049, "energy_above_hull_meV_per_atom": 0, "band_gap_eV": 1.94, "gap_is_direct": false, "least_direct_gap_eV": 2.02, "density_g_per_cm3": 8.0, "volume_Å3_per_atom": 12.25, "magnetic_order": "ferromagnetic", "kind_of_order_is_decided_in_this_method": true, "net_moment_μB_per_formula_unit": 4.0, "band_gap_with_spin_orbit_eV": 1.79, "dimensions_of_bonding": 3, "is_polar": false, "nearest_neighbours_Å": {"Cr–O": 1.97, "U–O": 2.12}, "neighbours": {"Cr": "6 O (4 at 1.97 and 2 at 1.99 Å) [CrO₆ octahedron, angles 83 to 94°]", "U": "6 O (2 at 2.12, 2 at 2.17 and 2 at 2.24 Å) [UO₆ octahedron, angles 76 to 100°]", "O1": "1 Cr at 1.99 Å and 2 U at 2.17 and 2.24 Å", "O2": "2 Cr at 1.97 Å and 1 U at 2.12 Å"}, "shortest_distances_of_other_pairs_Å": {"Cr–Cr": 2.96, "Cr–U": 3.19}, "lowest_mixture_of_other_formulas": [{"formula": "U2O5", "space_group": "C2/c", "share_of_atoms": 0.583, "formation_energy_eV_per_atom": -3.477, "structure_is_by_analogy": true}, {"formula": "Cr2O3", "space_group": "R-3c", "share_of_atoms": 0.417, "formation_energy_eV_per_atom": -2.375, "structure_is_from": "the Materials Project"}], "energy_above_that_mixture_meV_per_atom": -31}, "measured": ["Measured at an unlisted temperature: a = 4.871 Å, b = 11.787 Å and c = 5.053 Å (Bulletin de la Societe Francaise de Mineralogie et de Cristallographie 88, 214, 1965; COD 1008069). The relaxed volume is 1.3% larger. In the measured cell, the relaxed fractional coordinates put every atom within 0.17 Å of its measured place. One Cr atom's 6 nearest O in the measured crystal lie at a mean of 2.04 Å, and in the relaxed one the same atoms lie at a mean of 1.98 Å. Either the calculation or the measurement may be at fault, since published coordinates are often much less sure than the cell.", "Measured: volume 12.09 Å³/atom (diffraction)."], "notes_on_the_results": {"notes": ["DFT reaches this structure both by itself and after a learned potential has taken the relaxation's first steps. No distortion of lower symmetry was looked for, except any that an order of spins or orbitals brings, so the crystal may be unstable against one.", "Through its 6 O, Cr shares edges with 2 Cr and 1 U, and corners with 6 U. Through its 6 O, U shares an edge with 1 Cr, and corners with 6 Cr and 4 U (U–O–U 133°).", "Learned potentials relaxed some other structures of this formula and put them higher, and DFT didn't calculate them. The nearest is in space group Cmmm, and is estimated to lie about 110 meV per atom higher.", "The relaxed crystal is itself among the listed phases, one from the Materials Project, and the Materials Project or the COD lists a sample in its space group.", "Occupations of the d and f shells' natural orbitals, out of 1 for each spin, with U = 1 eV on Cr and 1 eV on uranium: Cr, majority 0.98, 0.97 × 2, 0.31, 0.30 and minority 0.24 × 2, 0.09 × 3; U, majority 0.99, 0.26, 0.24, 0.20, 0.10, 0.08, 0.06 and minority 0.17, 0.16, 0.13, 0.08, 0.06 × 2, 0.01. These 5f orbitals are found without spin–orbit coupling, which would mix them, so the real states are combinations of them.", "The electrons with a U may settle in several states, and this is the lowest that a search found in this cell.", "The band gap is indirect, from a point near k = (0.47, 0.5, 0.32) to Γ. Both edges of the gap belong to the majority spin. The least direct gap within one spin lies at a point near k = (0.45, 0.44, 0.28). Here k is in the reciprocal axes of the conventional cell."]}, "run_times": {"relaxation_and_ground_state": ["r²SCAN+U single point, 52 runs (24 atoms): from 28 s (32 k-points, light settings) to 1.8 min (32 k-points, spin-polarised, light settings) on 4 vCPUs (AMD EPYC), summing to 58 min.", "r²SCAN+U single point, 16 runs (spin-polarised): from 17 s (48 atoms, 18 k-points, light settings) to 2.3 min (24 atoms, 128 k-points) on 16 vCPUs (AMD EPYC), summing to 12 min.", "r²SCAN+U search for the lowest filling of the orbitals, 3 runs (24 atoms, 8 k-points, spin-polarised, light settings): 26 to 32 s each on 4 vCPUs (AMD EPYC), summing to 89 s.", "r²SCAN+U relaxation, 4 runs (24 atoms, spin-polarised): from 75 s (24 k-points, 7 steps) to 3.3 min (32 k-points, 6 steps) on 16 vCPUs (AMD EPYC), summing to 8.6 min.", "r²SCAN+U single point with band energies, 4 runs (24 atoms, spin-polarised): from 27 s (24 k-points, bands at 17 k-points) to 70 s (144 k-points, bands at 68 k-points) on 16 vCPUs (AMD EPYC), summing to 3.3 min.", "r²SCAN+U+SOC single point with band energies, 2 runs (24 atoms, 24 k-points): 3.0 min (bands at 17 k-points) and 18 min (with a search for the band edges over many further k-points) on 16 vCPUs (AMD EPYC).", "Together these used 16 vCPU-hours."]}}